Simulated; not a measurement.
{"material": "amorphous Mo₄₇N₃₃W₂₀", "nominal_atomic_percent": {"Mo": 47.0, "N": 33.0, "W": 20.0}, "how_its_cells_were_made": "The learned potential PET-MAD-S 1.6 cooled 6 melts of about 100 atoms (starting temperature 3600 to 4000 K) at 79 to 250 K/ps, with its pressure corrected to DFT's, to 45% of their starting temperature, and then to 300 K in a few ps. VASP, in r²SCAN at one k-point, without spin, then relaxed each glass's atoms and volume at 0 K. Springs keep nitrogen atoms from pairing while a cell is hot, so a real melt might lose that nitrogen as gas. So fast a quench leaves more disorder than a real glass has, and the composition may really crystallise or unmix.", "cell": "Number 1 of 6. One cell's values scatter about the glass's.", "atoms_in_the_cell": {"Mo": 46, "N": 32, "W": 20}, "structure": {"method": "A learned potential's quench, relaxed in r²SCAN by VASP.", "cubic_cell_side_angstrom": 10.84, "positions_angstrom": {"Mo": [[9.89, 2.76, 9.83], [1.23, 6.84, 9.88], [9.12, 0.22, 4.11], [7.74, 3.64, 0.85], [4.82, 0.03, 9.01], [1.5, 1.43, 10.22], [0.36, 2.48, 4.44], [5.96, 3.79, 2.91], [7.93, 4.58, 9.07], [9.99, 10.37, 10.36], [2.8, 5.38, 8.06], [2.96, 10.04, 3.42], [8.77, 8.03, 9.29], [10.09, 0.63, 8.07], [3.3, 8.72, 6.56], [2.68, 7.61, 4.02], [4.84, 3.26, 0.4], [0.97, 10.71, 4.86], [5.89, 8.1, 8.13], [2.37, 8.97, 1.13], [2.24, 3.74, 5.82], [0.05, 9.9, 2.21], [6.91, 5.05, 4.97], [3.77, 2.69, 8.29], [3.02, 3.41, 2.34], [4.83, 0.32, 6.42], [10.12, 5.17, 10.76], [9.63, 5.22, 5.25], [9.06, 3.02, 6.9], [1.0, 2.79, 7.77], [8.03, 6.78, 6.87], [7.94, 7.41, 4.07], [4.07, 5.32, 4.22], [7.06, 9.64, 5.44], [4.99, 3.15, 5.85], [0.96, 6.87, 6.35], [0.12, 3.39, 1.7], [2.12, 6.08, 1.63], [8.11, 9.31, 1.5], [5.52, 9.13, 3.38], [1.83, 4.1, 10.22], [5.51, 5.1, 7.94], [6.72, 0.69, 2.81], [1.1, 5.21, 3.77], [5.81, 6.64, 2.52], [7.14, 1.39, 5.76]], "N": [[8.06, 7.27, 1.99], [8.99, 4.99, 7.23], [7.56, 9.66, 3.44], [10.31, 9.47, 4.21], [2.95, 7.27, 10.82], [0.38, 10.38, 6.85], [4.19, 3.19, 3.89], [5.6, 7.15, 0.54], [7.84, 2.61, 9.84], [2.37, 5.73, 5.36], [2.29, 7.39, 7.84], [10.71, 8.44, 9.97], [3.04, 0.97, 9.12], [9.77, 7.17, 5.58], [1.13, 10.54, 0.58], [3.12, 1.8, 0.89], [5.14, 5.32, 5.99], [3.99, 9.71, 10.72], [10.22, 4.14, 3.54], [3.82, 6.67, 2.65], [6.91, 3.36, 6.54], [4.96, 9.36, 5.4], [7.17, 6.6, 8.8], [5.38, 1.59, 10.32], [6.3, 4.73, 10.44], [1.61, 1.65, 5.95], [8.22, 1.26, 7.59], [9.27, 1.9, 5.16], [7.92, 8.8, 7.27], [4.69, 0.33, 3.15], [3.3, 4.65, 0.66], [6.66, 2.27, 4.01]], "W": [[7.5, 6.49, 0.16], [2.29, 0.29, 7.43], [0.75, 8.92, 8.24], [7.24, 0.84, 10.8], [5.43, 7.34, 5.5], [3.17, 1.55, 4.63], [1.63, 1.2, 2.15], [10.26, 7.62, 1.0], [6.03, 9.03, 10.74], [3.54, 8.46, 9.19], [6.45, 2.29, 8.26], [8.51, 2.96, 3.47], [7.61, 10.39, 8.43], [10.75, 5.03, 8.13], [4.63, 0.32, 1.12], [4.44, 5.81, 10.34], [9.42, 1.27, 1.6], [9.74, 9.03, 6.25], [10.81, 7.6, 3.74], [9.05, 5.51, 2.42]]}}, "density": {"method": "The volume that VASP's r²SCAN gave after the learned potential's quench.", "known_error": "Against 31 measured amorphous metals it was 3% high on average, and its root-mean-square error in a change was 9%.", "g_per_cm3": 11.1}, "resistivity": {"method": "Calculated by the Kubo–Greenwood formula, in r²SCAN without spin, by our plane-wave PAW DFT code, at 500 eV on a shifted 3×3×3 mesh. The formula's delta function is broadened to a half-width of 0.1 eV at 1/e of its height. The conductivity is averaged over the axes. The structure is VASP's relaxed one, with no thermal motion, so the temperature enters only by the Fermi function. Spin–orbit coupling, localisation beyond the cell, and a real sample's impurities, voids and surfaces are left out.", "known_error": "It narrowly missed our bar on 93 measured amorphous metals with under 40% of Mn, Fe and Co. It was about 10% low on average, and the root-mean-square error of the logarithm was 26% (32% among films), against 53% for one constant. By a split made afterwards, the 71 that are based on transition metals give 21% against 28%, with 83% of clearly different pairs in the right order, where our bar is 85%. All ten that measure over 300 µΩ cm came out at 0.4 to 0.7 of that. Only one of the 93 held nitrogen, and none was a boride or phosphide of an early transition metal.", "cautions": ["Some of these results are doubtful; see the notes after them."], "at_300_k_microohm_cm": 203.0, "at_other_broadenings_microohm_cm": {"0.05 eV": 206.0, "0.2 eV": 182.0, "0.4 eV": 165.0}, "notes_on_the_results": {"cautions": ["In this cell, the program found no broadening at which the conductivity is level at 300 K.", "The ten checked alloys that were calculated at over 200 µΩ cm came out at 0.5 to 1.4 of their measured values, and mostly too low."]}}, "density_of_states": {"method": "Our sums over the same levels, in r²SCAN without spin, by our plane-wave PAW DFT code, each broadened by exp(−x²/s²) with s = 0.15 eV, and counting both spins.", "known_error": "It wasn't checked against measurements. A measured Sommerfeld coefficient is larger than the bare one, by the electrons' coupling to vibrations and spins.", "at_the_fermi_level_per_ev_and_atom": 0.49}, "run_times": ["r²SCAN ground state and Kubo–Greenwood sums in our DFT code (98 atoms): 175 s on 16 vCPUs (AMD EPYC)."]}